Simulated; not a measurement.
{"formula": "NpBr2F", "space_group": "R3m", "property": "Bader charges", "method": {"name": "r²SCAN+rVV10, with Bader's analysis of the density", "program": "our DFT code", "known_error": "In our tests on over 100 crystals, our DFT code's and VASP's mean charges of an element differed by 0.01 e in the median, and by about 0.3 e at most, in perchlorates, where our DFT code's match a calculation with all the electrons."}, "notes": ["A Bader charge is not an oxidation state: in a salt it's usually smaller, and in an alloy it also counts how the atoms share the space.", "Our own script averages the atoms' charges, and gives any maximum of the density on a bond between two like atoms of a non-metal or metalloid to those atoms.", "The values leave out spin–orbit coupling.", "The remaining notes are on the crystal's structure and ground state.", "A partly filled 5f shell has several states in r²SCAN, and a calculation can end in one that is up to 0.1 eV per atom above the lowest, with another gap and another ranking of the magnetic orders.", "The ground state's moments on neptunium are the spins alone, without the orbital moments that spin–orbit coupling brings. The real moments on neptunium, and their order, may be quite different, or they may vanish.", "r²SCAN puts the filled 5f levels of neptunium too high and the empty ones too low, so the real gap may be much wider than r²SCAN's, as it was by 1.5 to 2 eV in our tests of three dioxides.", "With spin–orbit coupling a gap in r²SCAN+rVV10 is usually too narrow, so it needn't be nearer the real one than the gap without.", "r²SCAN+rVV10 can choose the wrong magnetic order, or give one to a crystal that really has none."], "caution": "The crystal's structure or ground state is in some doubt; see the notes after the results.", "values": {"mean_charges_e": {"Np": 2.13, "Br": -0.66, "F": -0.81}, "mean_basin_volumes_Å3": {"Np": 19.6, "Br": 36.1, "F": 11.3}}, "structure": {"cell": {"a": 4.145, "c": 20.914}, "sites": [["Np", "3a", 0, 0, 0], ["Br", "3a", 0, 0, 0.2407], ["Br", "3a", 0, 0, 0.4269], ["F", "3a", 0, 0, 0.6682]], "relaxed_in": "r²SCAN+rVV10", "starting_structure": "a calculated one from the Alexandria database"}, "ground_state": {"method": "r²SCAN+rVV10", "program": "our DFT code", "energy_above_hull_meV_per_atom": 0, "magnetic_order": "ferromagnetic", "kind_of_order_is_decided_in_this_method": false}, "notes_on_the_results": {"notes": ["The remaining notes are on the crystal's structure and ground state.", "The magnetic order is undecided, since the lowest states are too close to rank with confidence."]}, "run_times": {"this_property": ["Our DFT code, r²SCAN+rVV10 single point with Bader charges (4 atoms, 392 k-points, spin-polarised): 95 s on 4 vCPUs (Intel Xeon)."]}}